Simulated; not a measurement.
{"material": "amorphous Hf₅₇Zr₁₉Sc₁₆Ti₈ oxide", "family": "amorphous high-κ oxides", "design": {"base": "Hf", "second": "Zr", "second_percent": 19, "third": "Ti", "third_percent": 8, "fourth": "Sc", "fourth_percent": 16, "nitrogen": 0}, "nominal_atomic_percent": {"Hf": 19.52, "O": 65.75, "Sc": 5.48, "Ti": 2.74, "Zr": 6.51}, "method": "One cell of this glass, which learned potentials quenched from the melt and DFT then relaxed. One cell's values scatter about the glass's. Springs kept the hot anions from pairing. So fast a quench leaves more disorder than a real glass has, and the composition may really crystallise or unmix. VASP then calculated the cells in r²SCAN+rVV10 at one k-point, without spin. A cell counts as relaxed if no force is over 0.15 eV/Å. A learned potential proposes how the ions follow a strain or a field, and directions in which it slides are pinned. That can leave one cell's modulus a fifth too high. The moduli are Voigt's averages, an upper bound. Neighbours are counted within 1.32 times the cation's usual distance to its three nearest anions, and their means are over the cations. The mean bond length averages each kind of bond's median. The formation energy is from the elements' crystals and molecules, whose runs had their own cutoff and k-meshes, with no correction. The electrons' responses are plain r²SCAN's. The spectrum is of independent electrons on a finer mesh, with the empty bands raised by HSE06's shift. Tauc's line is fitted where α is 30,000 to 200,000 per cm, and no gap is given where it ends well below the cells' lowest transitions. The index is at 633 nm, from ε∞ in a finite field, with that spectrum's dispersion.", "check_against_measurements": {"summary": "Against measurements on dense films and bulk glasses of oxides and oxynitrides, this method's mean error, and its root-mean-square error in a change, were: density 1% low and 5% (45 cases); Young's modulus 18% low and 21% (29 cases); index 1% high and 3% (34 cases); dielectric constant κ 3% low and 37% (76 cases); Tauc gap 13% low and 23% (31 cases, and 1 with no value). Over amorphous materials of all sorts, they were 1% high and 2% for 50 bond lengths, and 1% high and 13% for 53 coordination numbers. No formation energy or thermal conductivity was compared.", "properties": {"density": {"bar": "met", "least_change_taken_as_resolved": "12%"}, "Young's modulus": {"bar": "missed, with an error in a change of 21% (23% among films), against a bar of 11% and 64% for predicting no change", "least_change_taken_as_resolved": "26%"}, "refractive index": {"bar": "missed, with an error in a change of 4.1% among films, against a bar of 3.5% and 19% for predicting no change", "least_change_taken_as_resolved": "7%"}, "dielectric constant κ": {"bar": "missed, with an error in a change of 37% (45% among films), against a bar of 15% and 90% for predicting no change", "least_change_taken_as_resolved": "57%"}, "Tauc gap": {"bar": "missed, with an error in a change of 23%, against a bar of 9% and 39% for predicting no change", "least_change_taken_as_resolved": "26%"}, "mean bond length": {"bar": "missed, with an error in a change of 2.7% among films, against a bar of 2% and 22% for predicting no change", "least_change_taken_as_resolved": "4%"}, "mean coordination number": {"bar": "missed, with an error in a change of 13% (15% among films), against a bar of 10% and 69% for predicting no change", "least_change_taken_as_resolved": "17%"}}}, "atoms_in_the_cell": {"Hf": 20, "O": 67, "Sc": 6, "Ti": 3, "Zr": 6}, "density_g_per_cm3": 7.734, "mean_coordination": 6.457, "mean_bond_length_angstrom": 2.105, "formation_energy_ev_per_atom": -3.711, "failures": ["It gave no elastic constants. They came out unstable, which this method's noise can cause."], "structure_from_the_learned_potential": {"cubic_cell_side_angstrom": 10.667, "positions_angstrom": {"Hf": [[8.135, 9.894, 3.722], [0.184, 10.275, 5.719], [8.604, 4.985, 8.274], [0.455, 1.882, 3.218], [5.747, 1.292, 4.805], [3.249, 7.054, 9.748], [8.463, 7.135, 5.813], [5.721, 6.419, 7.686], [5.579, 2.559, 7.944], [8.753, 2.546, 6.271], [10.396, 4.266, 0.25], [8.785, 6.006, 2.838], [2.516, 2.646, 10.547], [0.592, 4.723, 5.395], [5.631, 4.458, 4.644], [10.641, 0.677, 0.201], [5.476, 9.75, 7.005], [3.226, 9.73, 4.194], [2.577, 4.951, 2.668], [0.193, 7.483, 8.558]], "O": [[6.274, 0.993, 6.788], [0.447, 2.615, 10.039], [1.519, 1.368, 1.529], [4.942, 6.116, 5.668], [1.735, 0.39, 9.753], [1.408, 3.933, 1.331], [3.498, 6.205, 7.817], [1.272, 7.221, 10.282], [4.03, 10.464, 8.302], [9.34, 4.312, 2.014], [6.837, 3.104, 1.532], [0.038, 9.428, 7.764], [5.127, 4.489, 8.082], [9.904, 4.075, 6.878], [6.252, 8.478, 0.556], [4.98, 2.774, 3.585], [9.852, 0.361, 3.971], [6.668, 8.03, 6.614], [0.767, 5.997, 2.736], [4.046, 0.346, 2.778], [4.712, 5.489, 3.06], [10.219, 5.581, 9.417], [7.156, 0.998, 3.287], [1.604, 0.726, 6.898], [7.616, 3.111, 7.822], [1.633, 8.85, 5.384], [9.031, 0.725, 9.661], [9.212, 9.017, 5.403], [7.34, 5.505, 6.522], [2.311, 5.778, 4.719], [4.121, 8.609, 5.816], [4.583, 8.363, 3.18], [7.147, 6.308, 1.386], [2.932, 6.573, 1.439], [8.409, 9.436, 1.828], [2.067, 9.003, 2.717], [3.821, 3.39, 1.259], [4.837, 6.006, 10.548], [1.959, 3.762, 6.682], [4.013, 0.472, 5.541], [9.063, 8.528, 9.742], [3.667, 8.757, 0.234], [6.423, 0.529, 0.608], [6.324, 9.884, 4.893], [3.926, 0.916, 0.215], [7.166, 2.821, 5.073], [2.424, 4.641, 9.618], [1.627, 0.703, 4.381], [0.556, 9.586, 0.84], [9.609, 7.168, 1.383], [7.33, 4.834, 3.668], [3.544, 2.54, 8.646], [6.017, 2.726, 9.907], [9.868, 3.042, 4.475], [9.699, 5.984, 4.72], [0.883, 6.377, 6.884], [4.64, 3.006, 6.029], [4.978, 8.088, 8.665], [1.734, 3.339, 4.057], [9.33, 0.737, 6.734], [7.59, 7.634, 3.884], [7.083, 5.957, 9.166], [9.477, 1.766, 1.563], [6.731, 10.038, 8.656], [9.128, 6.994, 7.637], [2.225, 8.326, 8.227], [8.46, 3.874, 10.155]], "Sc": [[5.685, 7.792, 4.697], [2.701, 2.086, 5.675], [2.615, 10.298, 1.208], [8.751, 9.993, 8.288], [8.093, 2.958, 3.109], [6.469, 4.779, 0.035]], "Ti": [[8.142, 8.13, 0.607], [2.161, 10.252, 8.209], [3.147, 4.273, 8.03]], "Zr": [[5.272, 9.893, 10.111], [5.077, 1.849, 1.695], [2.615, 7.144, 6.155], [7.733, 1.94, 0.023], [5.044, 7.087, 1.642], [1.029, 7.634, 1.607]]}}, "structure_relaxed_by_dft": {"cubic_cell_side_angstrom": 10.635, "positions_angstrom": {"Hf": [[8.112, 9.881, 3.693], [0.187, 10.275, 5.662], [8.587, 4.98, 8.253], [0.502, 1.949, 3.165], [5.724, 1.289, 4.778], [3.243, 7.055, 9.738], [8.418, 7.136, 5.79], [5.682, 6.392, 7.677], [5.545, 2.542, 7.932], [8.724, 2.559, 6.251], [10.401, 4.267, 0.255], [8.761, 5.983, 2.827], [2.487, 2.578, 10.545], [0.579, 4.735, 5.384], [5.647, 4.445, 4.665], [10.589, 0.633, 0.198], [5.443, 9.733, 6.962], [3.214, 9.713, 4.186], [2.581, 4.906, 2.675], [0.186, 7.474, 8.543]], "O": [[6.274, 0.997, 6.758], [0.429, 2.582, 10.031], [1.511, 1.282, 1.51], [4.893, 6.104, 5.674], [1.728, 0.407, 9.713], [1.341, 3.758, 1.468], [3.453, 6.173, 7.842], [1.274, 7.157, 10.257], [4.014, 10.455, 8.278], [9.311, 4.291, 1.993], [6.832, 3.107, 1.521], [0.04, 9.417, 7.716], [5.065, 4.463, 8.058], [9.872, 4.085, 6.864], [6.253, 8.454, 0.548], [4.969, 2.794, 3.57], [9.836, 0.381, 3.914], [6.631, 8.005, 6.588], [0.747, 5.918, 2.699], [4.058, 0.36, 2.792], [4.72, 5.495, 3.082], [10.2, 5.581, 9.376], [7.128, 1.003, 3.251], [1.582, 0.757, 6.867], [7.575, 3.117, 7.804], [1.628, 8.841, 5.388], [9.001, 0.705, 9.601], [9.166, 9.018, 5.385], [7.287, 5.479, 6.472], [2.296, 5.792, 4.684], [4.106, 8.585, 5.783], [4.561, 8.357, 3.164], [7.127, 6.284, 1.375], [2.93, 6.53, 1.445], [8.43, 9.419, 1.796], [2.041, 8.969, 2.727], [3.787, 3.386, 1.266], [4.82, 5.985, 10.51], [1.956, 3.766, 6.682], [4.002, 0.464, 5.555], [9.062, 8.505, 9.688], [3.691, 8.708, 0.269], [6.426, 0.533, 0.595], [6.295, 9.852, 4.868], [3.916, 0.901, 0.221], [7.152, 2.81, 5.041], [2.323, 4.572, 9.675], [1.641, 0.735, 4.348], [0.601, 9.504, 0.777], [9.584, 7.13, 1.357], [7.332, 4.812, 3.658], [3.512, 2.519, 8.633], [5.985, 2.732, 9.893], [9.862, 3.048, 4.472], [9.669, 5.984, 4.707], [0.877, 6.362, 6.867], [4.659, 2.98, 6.003], [4.945, 8.073, 8.63], [1.772, 3.348, 4.086], [9.308, 0.751, 6.693], [7.564, 7.626, 3.851], [7.054, 5.938, 9.133], [9.439, 1.749, 1.538], [6.708, 10.017, 8.616], [9.098, 6.977, 7.6], [2.211, 8.316, 8.224], [8.472, 3.874, 10.12]], "Sc": [[5.654, 7.755, 4.671], [2.701, 2.097, 5.671], [2.62, 10.232, 1.213], [8.72, 9.97, 8.2], [8.091, 2.939, 3.082], [6.454, 4.762, 0.051]], "Ti": [[8.131, 8.107, 0.582], [2.14, 10.238, 8.171], [3.076, 4.254, 8.08]], "Zr": [[5.272, 9.873, 10.074], [5.08, 1.854, 1.687], [2.617, 7.118, 6.148], [7.735, 1.941, 10.631], [5.03, 7.065, 1.645], [1.028, 7.591, 1.604]]}}, "run_times": ["melt and quench on the learned potential PET-MAD-S 1.6 (with VASP's single points, to correct its pressure), 6 runs (97 to 102 atoms): 8,510 to 12,440 s each on 4 vCPUs (AMD EPYC).", "r²SCAN+rVV10 relaxation in VASP, 6 runs (97 to 102 atoms): 313 to 1,542 s each on 16 vCPUs (AMD EPYC, Intel Xeon).", "r²SCAN response to a field in VASP, 4 runs (97 to 102 atoms): 958 to 5,210 s each on 16 vCPUs (AMD EPYC, Intel Xeon).", "r²SCAN+rVV10 force constants in VASP, 4 runs (97 to 102 atoms): 626 to 1,253 s each on 16 vCPUs (AMD EPYC, Intel Xeon).", "r²SCAN+rVV10 elastic constants in VASP, 5 runs (97 to 102 atoms): 1,237 to 1,723 s each on 16 vCPUs (AMD EPYC).", "HSE06 levels in VASP, 4 runs (97 to 102 atoms): 177 to 381 s each on 16 vCPUs (AMD EPYC, Intel Xeon).", "r²SCAN optical spectrum in VASP, 4 runs (97 to 102 atoms): 789 to 1,030 s each on 16 vCPUs (AMD EPYC).", "r²SCAN+rVV10 elastic constants in VASP, with no result: 2,462 s on 16 vCPUs (AMD EPYC)."]}